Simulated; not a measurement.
{"step": "CH3CHCHC* → CH2CHCHC* + H*", "face": "Rh(100)", "about": "Part of a network of reactions for the thermal atomic layer deposition of Rh on itself. The slab was cut from the crystal at rev-vdW-DF2's lattice (a = 3.811 Å), and is 7.6 Å thick, with its lowest 60% of atoms held. In rev-vdW-DF2 its surface energy is 14% above that of the lowest face that was tried, (111). In rev-vdW-DF2's tests of this slab with Cl, CO and an adatom, a finer k-mesh than the energies' moved an energy of adsorption by up to 0.01 eV (0.6%), a wider cell (where the site was the same) by 0.007 eV (0.4%), and more held layers by 0.02 eV (1.1%), where the percentages are of those energies' mean size.", "method": "Plane-wave PAW DFT in our DFT code. rev-vdW-DF2 made the structures and vibrations, from starts that learned potentials proposed, and r²SCAN+rVV10, optB88-vdW and RPBE are single points on those structures. optB88-vdW is close kin to rev-vdW-DF2, so their agreement shows little, and RPBE has no dispersion, so it binds large fragments too weakly. A star marks what is adsorbed. Each fragment is alone in its cell on a clean face, where a film that grows is crowded and rough. Energies are electronic, with no zero-point energy unless they say so. The slab is Rh80, with its lowest 48 atoms held, in a cell of 1.16 nm² by 25 Å, with a dipole correction. Its k-mesh is 2×2 shifted for structures and 3×3 for energies, which are extrapolated from a Gaussian smearing of 0.2 eV. Each energy had a search for lower electronic states. rev-vdW-DF2's also tested for a magnet, and the other methods have spin only where it found one. Wavenumbers are with the slab held still, so by the reduced mass the stretch of a bond to one of its atoms is too low, by up to about half where that atom is much the lighter. Reactants and products are each at their lowest found, and apart, from runs that aren't among those timed here. Atoms count as bonded within 1.22 times the sum of their covalent radii plus 0.1 Å, and hollows of different stacking aren't told apart.", "search": "The learned potential PET-MAD began 18 scans and 40 guesses with the bonds half made, and refined the lowest, which it also tried at 24 other places. Another learned potential climbed from 32 copies of the lowest tops. DFT tried 3 of the lowest paths, and a lower one may exist. Moves between sites and conformers are taken to be faster than the step. One calculator jumped between all these structures, which is the likely cause of any warning on its trajectory's energy.", "known_errors": ["Against 15 barriers of small molecules on Ru, Rh, Ir and NiAl, derived from measurements (three are those of functionals that match molecular beams, one of them RPBE), the mean absolute error was 0.41 eV (46% of the mean size) in rev-vdW-DF2, 0.50 (55%) in r²SCAN+rVV10, 0.35 (39%) in optB88-vdW and 0.16 (18%) in RPBE. On average rev-vdW-DF2 put the 7 from the gas 0.56 eV (77%) too low, the 5 splittings on the surface 0.29 eV (31%) too low and the 3 recombinations 0.28 eV (22%) too high. In rev-vdW-DF2, 29 differences between them of over 0.2 eV (0.87 on average) were 58% off, and 86% had the right sign. So rev-vdW-DF2 missed our pass mark (0.2 eV and 25%, with differences under 50% off and 85% right in sign). RPBE met it. Trends between faces are barely tested. No measured case had a halogen, a precursor or a large ligand, or was on Mo or a silicide.", "A random 162 steps were searched again on PET-MAD alone, about three times as hard and from another seed. In rev-vdW-DF2 its top was over 0.1 eV lower (about 14% of a typical barrier) in 24, and that much higher in 11. Only 10 of the lower ones were converged saddles that lead to the products, and those were at most 0.5 eV lower.", "As a test of the program alone, VASP made r²SCAN+rVV10 single points on the same structures for 1099 steps of smaller fragments without spin. Its barriers differed from our DFT code's by a mean 0.004 eV (0.6% of their mean size), and by at most 0.03."], "outcome": "The top is a saddle that was converged on DFT's forces, with a negative curvature along its mode. DFT relaxations from its two sides gave the structures before and after it. Those could stop at 0.05 eV/Å, so either may be a shelf and no true minimum.", "top_above_the_reactants_eV": {"rev-vdW-DF2": 0.56, "r²SCAN+rVV10": 0.54, "optB88-vdW": 0.67, "RPBE": 0.84, "range": "0.30 eV, 46% of their mean size (0.13 eV without RPBE)"}, "reaction_energy_eV": {"rev-vdW-DF2": -0.19, "r²SCAN+rVV10": -0.3, "optB88-vdW": -0.07, "RPBE": 0.16, "range": "0.46 eV, 256% of their mean size (0.23 eV without RPBE)", "signs": "differ, but only by RPBE's"}, "rates": {"about": "By transition-state theory, at kT/h over the highest in free energy of the top and the two sides, with no tunnelling, diffusion or count of equivalent paths. Where two fragments meet, a constant is per site, and is to be multiplied by both coverages. The adsorbate's atoms vibrate harmonically on a rigid slab, with imaginary modes and those under 50 cm⁻¹ raised to that, which understates the entropy of what is loosely bound.", "°C": [200, 300, 400], "forward": {"rev-vdW-DF2_zero_point_change_to_the_top_eV": -0.19, "rev-vdW-DF2_prefactor_over_the_top_at_300_°C_per_s": "1.1e+12", "log10_rate_constant_per_s": {"rev-vdW-DF2": [8.1, 8.8, 9.3], "r²SCAN+rVV10": [8.2, 8.9, 9.4], "optB88-vdW": [6.9, 7.8, 8.5], "RPBE": [5.0, 6.3, 7.2], "range": [3.2, 2.6, 2.2], "range_without_RPBE": [1.3, 1.1, 0.9]}}, "backward": {"rev-vdW-DF2_zero_point_change_to_the_top_eV": -0.01, "rev-vdW-DF2_prefactor_over_the_top_at_300_°C_per_s": "8.9e+12", "log10_rate_constant_per_s": {"rev-vdW-DF2": [5.1, 6.5, 7.5], "r²SCAN+rVV10": [4.1, 5.7, 6.8], "optB88-vdW": [5.2, 6.6, 7.6], "RPBE": [5.8, 7.1, 8.0], "range": [1.7, 1.4, 1.2], "range_without_RPBE": [1.1, 0.9, 0.8]}}}, "in_rev-vdW-DF2": {"apart": {"CH3CHCHC*": "C to 4 Rh; C to 1 Rh (×2)", "CH2CHCHC*": "C to 4 Rh; C to 1 Rh (×2); C to 2 Rh; H to 1 Rh", "H*": "H to 2 Rh"}, "along_the_path": {"before": {"eV_against_the_top_on_the_structures_mesh": -0.54, "parting_C6–H9_Å": 1.1, "bonded": "C to 4 Rh; C to 1 Rh (×2)"}, "top": {"eV_against_the_top_on_the_structures_mesh": 0.0, "parting_C6–H9_Å": 1.53, "bonded": "C to 4 Rh; C to 2 Rh; C to 1 Rh (×2); H to 2 Rh"}, "after": {"eV_against_the_top_on_the_structures_mesh": -0.67, "parting_C6–H9_Å": 3.59, "bonded": "C to 4 Rh; C to 2 Rh; C to 1 Rh (×2); H to 2 Rh"}}, "at_the_top": {"bonds_to_the_slab_Å": {"C1–Rh(s)": [2.01, 2.04, 2.19, 2.35], "C2–Rh(s)": [2.23, 2.54], "C4–Rh(s)": [2.11], "C6–Rh(s)": [2.33], "H9–Rh(s)": [1.7, 1.94]}, "own_bonds_Å": {"C1–C2": 1.43, "C2–H3": 1.1, "C2–C4": 1.49, "C4–H5": 1.1, "C4–C6": 1.47, "C6–H7": 1.1, "C6–H8": 1.1}, "bader_charge_e": -0.42, "bader_charges_e": {"C1": -0.39, "C2": -0.07, "H3": 0.07, "C4": -0.07, "H5": 0.06, "C6": -0.11, "H7": 0.05, "H8": 0.06, "H9": -0.02}, "work_function_eV": {"clean": 5.37, "with_it": 4.8}, "d_band_centre_of_the_bonded_atoms_when_clean_eV": -1.69, "largest_move_of_a_slab_atom_Å": 0.14, "wavenumbers_cm-1": "807i 144 182 241 298 336 383 399 453 555 570 643 766 793 910 1061 1084 1089 1118 1246 1297 1383 1580 2947 2949 2960 3033", "structure_Å": "C1 0.00 0.00 1.04; C2 -1.10 -0.12 1.95; H3 -1.19 -0.95 2.67; C4 -1.94 1.10 2.05; H5 -1.45 1.99 2.45; C6 -3.39 1.02 2.29; H7 -3.71 0.18 2.92; H8 -3.86 1.95 2.64; H9 -4.13 0.16 1.26; Rh(s) -1.52 -1.26 0.08; Rh(s) -1.54 1.45 0.01; Rh(s) 1.20 -1.30 0.09; Rh(s) 1.16 1.38 0.09; Rh(s) -4.19 1.43 0.14; Rh(s) -4.21 -1.32 0.00"}}, "run_times": ["a search for a fragment's poses with the learned potential PET-MAD (89 atoms): 787 s on 16 vCPUs (Intel Xeon).", "a search for a step's saddles with the learned potential PET-MAD (89 atoms): 781 s on 16 vCPUs (Intel Xeon).", "rev-vdW-DF2 search for a saddle and its ends in our DFT code, with the learned potential PET-MAD choosing the steps (89 atoms): 1,807 s on 16 vCPUs (AMD EPYC).", "rev-vdW-DF2 relaxation of a slab in our DFT code (80 atoms): 67 s on 16 vCPUs (Intel Xeon).", "rev-vdW-DF2 single point on a slab in our DFT code, with a search for lower electronic states, 3 runs (80 to 89 atoms): 36 to 509 s each on 16 vCPUs (AMD EPYC).", "r²SCAN+rVV10 single point on a slab in our DFT code, with a search for lower electronic states, 2 runs (80 to 89 atoms): 157 to 512 s each on 16 vCPUs (AMD EPYC, Intel Xeon).", "optB88-vdW single point on a slab in our DFT code, with a search for lower electronic states, 2 runs (80 to 89 atoms): 92 to 129 s each on 16 vCPUs (AMD EPYC, Intel Xeon).", "RPBE single point on a slab in our DFT code, with a search for lower electronic states, 2 runs (80 to 89 atoms): 91 to 153 s each on 16 vCPUs (Intel Xeon).", "searches for saddles and their ends with a learned potential, and not DFT (89 atoms): 23 s on one shared H100.", "rev-vdW-DF2 force constants of an adsorbate by finite differences in our DFT code, 2 runs (89 atoms): 470 to 1,209 s each on 16 vCPUs (AMD EPYC, Intel Xeon)."]}